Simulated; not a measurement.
{"material": "amorphous SiO₂/largely crystalline HfO₂ with an oxide layer of 75% Ga and 25% Be", "family": "dipole layers between amorphous silica and largely crystalline hafnia", "design": {"dopant": "Be", "codopant": "Ga", "share": 75}, "added_cations_1e14_per_cm2": {"Be": 1.81, "Ga": 5.44}, "method": "Learned potentials made this structure. NEP89 quenched the two films, and PET-MAD relaxed them, and then, with every mass set to 25 u, melted the middle of the stack at 5000 K, held it at 3200 K for 4.5 ps, cooled it to 1400 K in 9 ps and then to 100 K, and relaxed it. r²SCAN at 500 eV (PAW, Γ point, dipole correction) then relaxed it for up to 12 steps, towards 0.12 eV/Å. Atoms tagged 0 stayed where the potentials put them, and those tagged 2 moved as one body. The undoped stacks' and crystalline oxides' values were calculated beforehand in the DFT code, with the same PAW files. A threshold shift is the vacuum step of a blank, which is the same stack with a layer of HfO₂, less this stack's.", "check_against_measurements": "This method missed its check: for six elements, differences between mean shifts were 0.32 V off, where 0.25 was allowed and predicting no change gives 0.44. That supports a large change's direction, and not its size. The other quantities are unchecked. No measured shift was compared for Be. No measured shift was compared for Ga.", "limits": "There is no silicon channel, gate metal or fixed charge, and the layer was put at the interface by hand. The potentials have no explicit long-range electrostatics. PET-MAD's energies favour large dipoles more than r²SCAN's do, so it probably exaggerates differences between layers. The slab's free faces can set its gap. The melt's height is fixed by an assumed volume for each oxide, which the added thickness mostly repeats.", "note": "This is one small glass. Its step scatters from glass to glass by 0.6 to 1.2 V, depending on the layer, so only the mean of many is a prediction. A state's shares are as the DFT code divides it among the atoms, and another division would give other shares.", "zero_of_the_shifts": "The blank only adds HfO₂ to HfO₂, which should shift nothing, yet its vacuum step lies 0.26 ± 0.05 V from that of the stack with no layer, for an unknown cause. So the zero of these shifts is unsure by about that much, and those from the blank were mostly more negative than the measured ones.", "threshold_shift_of_all_cells_V": {"mean": 0.163, "standard_error": 0.08, "cells": 128, "mean_from_the_stack_with_no_layer": 0.428}, "r2SCAN": {"vacuum_step_hafnia_less_silica_eV": -3.716, "slab_gap_eV": 1.992, "highest_filled_state_shares": {"O": 0.94, "Si": 0.04, "Hf": 0.0, "Ga": 0.0, "Be": 0.01}, "lowest_empty_state_shares": {"O": 0.43, "Si": 0.01, "Hf": 0.55, "Ga": 0.02, "Be": 0.0}, "threshold_shift_V": 2.09, "largest_force_left_eV_per_angstrom": 0.034, "dopants": {"Be": {"effective_coordination_number": 3.59, "oxygen_bond_angstrom": 1.619, "share_of_its_oxygens_on_Si": 0.75, "share_of_its_oxygens_on_Hf": 0.5}, "Ga": {"effective_coordination_number": 4.06, "oxygen_bond_angstrom": 1.87, "share_of_its_oxygens_on_Si": 0.52, "share_of_its_oxygens_on_Hf": 0.52}}, "Si_O_Si_bridges": 37, "oxygens_on_one_Si": 22, "O_O_bonds": 0}, "structure_from_the_learned_potentials": {"cell_angstrom": [10.5, 10.5, 28.0], "elements": "O Si O O O O O O O O O O O Si Si Si O O Si Si O O O O Si Si O Si Si O Si O Si O O O O Si O Si Si O O O Si O O O O O Si O O O O O O O Si O Si O Si O O Si Si Si Si O O O O Hf O O O Hf O O O Hf O O Hf O O Hf Hf O O Hf O O O O Hf O O O O Hf Hf O Hf O Hf Hf O Hf O O O Hf O O Hf O O Hf O O O Hf Hf O Hf O O O O Hf Hf O O Hf O O O O O Hf O O Ga O Ga O Be O O O Ga O O Ga O O Be O O Ga Ga", "tags": "1001100011101111001100100000111001101100011111010110100111100001110011001211212221112211222111111221212222212112122211212211211122122112211122211111111111111111111", "positions_angstrom": [[7.991, 6.411, 9.291], [8.002, 7.991, 5.974], [7.133, 3.147, 7.345], [8.522, 6.857, 14.64], [0.666, 4.366, 9.562], [8.863, 3.274, 5.437], [6.727, 7.056, 5.587], [1.797, 2.548, 8.424], [1.172, 4.807, 15.758], [7.294, 6.292, 12.468], [1.248, 6.719, 10.419], [3.029, 1.208, 6.51], [5.098, 1.871, 11.6], [8.377, 7.413, 13.088], [8.468, 10.42, 12.922], [8.313, 0.361, 15.901], [7.755, 9.486, 5.312], [6.931, 1.698, 5.088], [6.391, 5.099, 11.876], [4.233, 0.474, 11.67], [6.109, 5.636, 7.72], [7.339, 0.576, 7.448], [0.098, 1.898, 10.432], [2.779, 5.827, 8.326], [5.842, 5.8, 6.133], [6.678, 1.872, 8.215], [9.803, 2.257, 7.893], [6.895, 0.259, 5.89], [4.555, 8.946, 9.42], [7.384, 4.898, 18.642], [3.948, 3.011, 16.926], [10.271, 7.116, 8.105], [10.006, 3.238, 6.574], [3.264, 8.182, 9.963], [7.064, 3.609, 11.917], [5.298, 10.439, 5.892], [5.844, 5.461, 10.408], [6.688, 2.102, 11.352], [10.113, 4.796, 7.02], [2.876, 5.554, 6.726], [8.895, 7.682, 8.764], [7.047, 2.04, 9.771], [9.837, 4.212, 13.985], [7.748, 8.969, 13.189], [0.845, 3.858, 14.397], [7.522, 0.994, 12.179], [8.03, 8.326, 7.559], [5.102, 4.824, 12.976], [1.516, 6.285, 6.141], [9.701, 7.59, 12.245], [1.934, 8.111, 10.85], [4.183, 9.732, 8.058], [4.952, 10.05, 10.533], [0.881, 2.665, 5.925], [4.234, 6.1, 6.002], [8.984, 8.73, 9.932], [5.595, 1.981, 14.564], [4.569, 10.246, 13.11], [1.937, 5.415, 9.736], [3.01, 3.944, 6.532], [10.464, 6.344, 6.681], [6.355, 4.455, 5.318], [4.367, 0.51, 7.096], [3.036, 4.978, 10.859], [2.449, 0.116, 14.661], [6.389, 6.357, 9.143], [2.219, 2.569, 6.844], [7.271, 3.165, 5.732], [0.38, 2.784, 9.147], [5.693, 7.824, 9.191], [9.401, 7.14, 5.675], [5.075, 1.674, 7.998], [0.18, 9.956, 19.055], [9.152, 10.156, 22.484], [3.925, 7.296, 19.276], [6.801, 10.276, 16.077], [5.652, 8.692, 21.09], [9.337, 5.902, 18.715], [2.152, 0.915, 20.904], [2.153, 3.441, 21.092], [7.403, 0.949, 22.86], [7.432, 3.391, 17.359], [2.851, 6.585, 17.148], [0.464, 7.242, 19.123], [7.401, 7.574, 21.38], [3.9, 6.2, 22.852], [7.074, 4.255, 15.495], [7.225, 8.618, 17.599], [2.152, 10.158, 22.485], [3.903, 9.008, 22.912], [9.15, 0.91, 20.901], [5.691, 0.865, 18.831], [7.343, 7.417, 19.299], [3.081, 6.464, 14.072], [3.494, 1.62, 16.23], [5.751, 7.257, 17.217], [0.339, 8.531, 17.484], [3.902, 0.95, 22.855], [2.152, 8.69, 21.093], [7.462, 2.156, 19.162], [5.653, 6.166, 20.899], [2.491, 5.598, 18.875], [3.902, 2.325, 21.385], [9.152, 3.436, 21.096], [5.652, 4.909, 22.481], [7.399, 3.76, 22.91], [3.901, 7.576, 21.382], [4.618, 0.292, 14.962], [7.401, 9.008, 22.907], [2.439, 8.605, 14.354], [5.475, 2.626, 17.495], [0.403, 3.757, 22.91], [0.568, 4.771, 18.678], [5.653, 10.159, 22.484], [9.154, 8.687, 21.092], [0.399, 6.198, 22.86], [9.169, 0.727, 18.789], [4.269, 4.722, 18.948], [9.156, 6.159, 20.899], [0.605, 3.199, 17.254], [2.146, 6.164, 20.902], [3.903, 3.759, 22.91], [0.252, 2.141, 19.167], [1.989, 0.5, 18.8], [0.402, 7.57, 21.386], [4.21, 4.217, 15.797], [5.681, 6.099, 18.859], [7.483, 10.119, 18.951], [0.403, 9.007, 22.912], [7.402, 6.201, 22.852], [4.079, 8.824, 15.608], [2.152, 4.908, 22.483], [7.401, 2.322, 21.386], [1.158, 1.145, 17.112], [3.802, 1.485, 19.201], [0.402, 2.322, 21.384], [5.652, 3.442, 21.09], [0.904, 2.447, 15.222], [9.042, 7.361, 17.397], [9.254, 4.406, 16.94], [5.655, 0.916, 20.903], [9.152, 4.907, 22.484], [0.4, 0.947, 22.856], [9.153, 9.839, 16.923], [8.729, 5.134, 15.074], [8.816, 0.552, 14.421], [3.946, 8.295, 17.441], [2.354, 9.247, 17.951], [1.908, 1.219, 15.638], [2.064, 3.97, 13.39], [2.27, 8.283, 12.42], [9.873, 10.25, 12.148], [2.846, 5.584, 15.622], [0.869, 9.265, 10.488], [2.662, 0.741, 11.529], [5.577, 3.75, 14.454], [2.578, 3.559, 17.673], [8.618, 1.726, 16.856], [9.866, 8.765, 11.173], [5.185, 9.644, 18.054], [1.017, 8.231, 15.663], [0.891, 0.479, 11.186], [3.17, 5.21, 12.624]]}, "structure_after_r2SCAN": {"cell_angstrom": [10.5, 10.5, 28.0], "elements": "O Si O O O O O O O O O O O Si Si Si O O Si Si O O O O Si Si O Si Si O Si O Si O O O O Si O Si Si O O O Si O O O O O Si O O O O O O O Si O Si O Si O O Si Si Si Si O O O O Hf O O O Hf O O O Hf O O Hf O O Hf Hf O O Hf O O O O Hf O O O O Hf Hf O Hf O Hf Hf O Hf O O O Hf O O Hf O O Hf O O O Hf Hf O Hf O O O O Hf Hf O O Hf O O O O O Hf O O Ga O Ga O Be O O O Ga O O Ga O O Be O O Ga Ga", "tags": "1001100011101111001100100000111001101100011111010110100111100001110011001211212221112211222111111221212222212112122211212211211122122112211122211111111111111111111", "positions_angstrom": [[8.018, 6.394, 9.295], [8.002, 7.991, 5.974], [7.133, 3.147, 7.345], [8.577, 6.831, 14.548], [0.64, 4.362, 9.55], [8.863, 3.274, 5.437], [6.727, 7.056, 5.587], [1.797, 2.548, 8.424], [1.181, 4.777, 15.608], [7.346, 6.245, 12.417], [1.313, 6.669, 10.435], [3.029, 1.208, 6.51], [5.131, 1.864, 11.584], [8.434, 7.381, 12.989], [8.53, 10.373, 12.796], [8.353, 0.313, 15.753], [7.755, 9.486, 5.312], [6.931, 1.698, 5.088], [6.431, 5.069, 11.818], [4.267, 0.464, 11.581], [6.109, 5.636, 7.72], [7.339, 0.576, 7.448], [0.118, 1.886, 10.42], [2.779, 5.827, 8.326], [5.842, 5.8, 6.133], [6.678, 1.872, 8.215], [9.803, 2.257, 7.893], [6.895, 0.259, 5.89], [4.612, 8.936, 9.384], [7.407, 4.859, 18.456], [3.969, 2.97, 16.779], [10.271, 7.116, 8.105], [10.006, 3.238, 6.574], [3.339, 8.151, 9.944], [7.094, 3.573, 11.935], [5.298, 10.439, 5.892], [5.87, 5.428, 10.37], [6.72, 2.079, 11.323], [10.113, 4.796, 7.02], [2.876, 5.554, 6.726], [8.895, 7.682, 8.764], [7.077, 2.06, 9.757], [9.863, 4.155, 13.82], [7.802, 8.93, 13.081], [0.874, 3.827, 14.241], [7.561, 0.949, 12.103], [8.03, 8.326, 7.559], [5.125, 4.813, 12.894], [1.516, 6.285, 6.141], [9.771, 7.536, 12.17], [1.971, 8.094, 10.752], [4.183, 9.732, 8.058], [5.033, 10.048, 10.481], [0.881, 2.665, 5.925], [4.234, 6.1, 6.002], [8.968, 8.733, 9.932], [5.62, 1.92, 14.51], [4.569, 10.215, 13.018], [1.941, 5.368, 9.692], [3.01, 3.944, 6.532], [10.464, 6.344, 6.681], [6.355, 4.455, 5.318], [4.367, 0.51, 7.096], [3.075, 4.864, 10.753], [2.455, 0.07, 14.558], [6.422, 6.347, 9.122], [2.219, 2.569, 6.844], [7.271, 3.165, 5.732], [0.369, 2.781, 9.127], [5.752, 7.821, 9.188], [9.401, 7.14, 5.675], [5.075, 1.674, 7.998], [0.245, 9.923, 18.908], [9.189, 10.103, 22.295], [3.962, 7.265, 19.094], [6.848, 10.217, 15.943], [5.689, 8.64, 20.902], [9.363, 5.847, 18.532], [2.189, 0.863, 20.715], [2.19, 3.388, 20.904], [7.44, 0.897, 22.671], [7.461, 3.344, 17.174], [2.894, 6.53, 16.968], [0.514, 7.188, 18.954], [7.438, 7.521, 21.192], [3.938, 6.148, 22.663], [7.104, 4.205, 15.324], [7.265, 8.571, 17.422], [2.19, 10.105, 22.297], [3.94, 8.956, 22.723], [9.187, 0.857, 20.712], [5.742, 0.825, 18.639], [7.352, 7.376, 19.128], [3.097, 6.446, 13.918], [3.49, 1.55, 16.166], [5.794, 7.211, 17.035], [0.376, 8.497, 17.329], [3.94, 0.897, 22.667], [2.19, 8.638, 20.904], [7.506, 2.117, 18.989], [5.69, 6.114, 20.71], [2.505, 5.552, 18.687], [3.939, 2.272, 21.196], [9.189, 3.383, 20.907], [5.689, 4.857, 22.292], [7.436, 3.707, 22.722], [3.938, 7.524, 21.194], [4.614, 0.237, 14.858], [7.438, 8.955, 22.719], [2.45, 8.56, 14.229], [5.501, 2.614, 17.346], [0.441, 3.704, 22.722], [0.591, 4.732, 18.511], [5.69, 10.106, 22.295], [9.191, 8.634, 20.904], [0.437, 6.145, 22.672], [9.228, 0.679, 18.603], [4.29, 4.687, 18.807], [9.193, 6.107, 20.711], [0.622, 3.167, 17.08], [2.184, 6.112, 20.713], [3.94, 3.707, 22.722], [0.286, 2.107, 19.008], [2.045, 0.477, 18.596], [0.439, 7.518, 21.197], [4.224, 4.156, 15.639], [5.711, 6.047, 18.669], [7.53, 10.08, 18.775], [0.44, 8.954, 22.723], [7.439, 6.148, 22.663], [4.117, 8.764, 15.459], [2.189, 4.856, 22.295], [7.438, 2.27, 21.197], [1.11, 1.089, 16.949], [3.855, 1.454, 19.043], [0.44, 2.269, 21.196], [5.689, 3.39, 20.901], [0.941, 2.419, 15.073], [9.077, 7.323, 17.253], [9.284, 4.344, 16.792], [5.692, 0.864, 20.715], [9.189, 4.855, 22.296], [0.437, 0.895, 22.667], [9.205, 9.797, 16.766], [8.745, 5.086, 14.881], [8.881, 0.513, 14.29], [3.988, 8.24, 17.274], [2.4, 9.221, 17.77], [1.9, 1.173, 15.5], [2.131, 3.944, 13.287], [2.255, 8.337, 12.322], [9.95, 10.193, 12.068], [2.872, 5.521, 15.44], [0.901, 9.226, 10.343], [2.703, 0.721, 11.399], [5.606, 3.677, 14.294], [2.598, 3.523, 17.524], [8.629, 1.676, 16.695], [9.917, 8.723, 11.104], [5.214, 9.607, 17.893], [1.018, 8.165, 15.524], [0.934, 0.433, 11.054], [3.21, 5.184, 12.483]]}, "run_times": ["melt and quench of 2 cells with the learned potential PET-MAD, 64 runs (163 atoms): 2,956 to 6,486 s each on 4 vCPUs (AMD EPYC).", "r²SCAN relaxation, 128 runs (163 atoms): 114 to 1,093 s each on 16 vCPUs (AMD EPYC, Intel Xeon).", "HSE06 single point, 4 runs (163 atoms): 380 to 1,127 s each on 16 vCPUs (AMD EPYC, Intel Xeon)."]}